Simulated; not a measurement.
{"formula": "MgWO4", "space_group": "P2/c", "property": "the optical frequencies, with the atoms that move in each", "method": {"name": "lattice dynamics at Γ, starting from the crystal as relaxed in RPBE", "program": "our DFT code", "run_in": "RPBE", "as_run": ["Our DFT code calculated the vibrations at Γ by perturbation theory in RPBE, for the relaxed crystal."], "in_general": "The harmonic frequencies at the zone centre of the primitive cell are calculated in the ground state's own method and magnetic order, for a metal or an insulator. They leave out the longitudinal shift, anharmonicity and the rest of the zone, so they can't show that a crystal is stable. Against 15 or more crystals' measurements, r²SCAN's and HSE06's highest frequency was typically 2 or 3% off, more if soft. Our DFT code gives the force constants, or VASP the forces on displaced atoms, from which our own scripts take them. The scripts impose the crystal's symmetry and the acoustic sum rule, and find the modes."}, "notes": ["Our DFT code calculated the vibrations at Γ by perturbation theory in RPBE, for the relaxed crystal."], "structure": {"cell": {"a": 4.789, "b": 5.831, "c": 5.009, "beta": 90.81}, "sites": [["Mg", "2e", 0, 0.1754, 0.25], ["W", "2f", 0.5, 0.6807, 0.25], ["O", "4g", 0.2448, 0.1274, 0.6013], ["O", "4g", 0.2867, 0.3922, 0.0609]], "relaxed_in": "RPBE", "starting_structure": "a measured one from the Crystallography Open Database"}, "values": {"lowest_optical_vibration_at_Γ_in_cm⁻¹": 81, "highest_vibration_at_Γ_without_the_longitudinal_shift_in_cm⁻¹": 870}, "notes_on_the_results": {"notes": ["Optical vibrations at Γ in cm⁻¹, each with the element that has the largest share of its kinetic energy: 81 (88% W), 141 (79% W), 170 (55% W), 172 (70% O), 203 (66% O), 221 (89% Mg), 233 (80% O), 238 (77% Mg), 243 (83% Mg), 255 (77% Mg), 278 (79% O), 281 (88% O), 299 (81% O), 312 (65% Mg), 318 (99% O), 328 (83% O), 328 (51% Mg), 331 (99% O), 353 (77% O), 403 (97% O), 414 (100% O), 424 (96% O), 469 (96% O), 478 (98% O), 510 (99% O), 534 (89% O), 632 (97% O), 642 (95% O), 677 (97% O), 742 (88% O), 764 (91% O), 825 (99% O), 870 (96% O). In a polar crystal these are the transverse frequencies.", "Each element's frequency in cm⁻¹, if one of its atoms moved in every primitive cell, all in step, with the other atoms held, as a root mean square over sites and directions: Mg 261, W 245 and O 495. The root mean square of all the frequencies at Γ, with the three acoustic ones as zero, is 430 cm⁻¹."]}, "run_times": {"this_calculation": ["Our DFT code, RPBE DFPT Γ-point phonons with their ground state (12 atoms, 72 k-points): 27 s on 16 vCPUs (Intel Xeon)."]}}